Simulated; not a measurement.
{"formula": "CaPdSb", "space_group": "P-6m2", "property": "orbital make-up of the electronic states", "method": {"name": "r²SCAN, with Löwdin's projections of the states", "program": "our DFT code", "known_error": "In our tests on 61 crystals, our DFT code and VASP agreed within 0.05 eV on a centre and 1 point on a share nine times in ten, but another choice of orbitals often changes a share by 10 to 60% of itself, and typically moves a centre by 0.1 eV, or by 0.3 for an early metal's d and 0.7 for a metal's p."}, "notes": ["Our DFT code projects the states on free atoms' orbitals, made orthogonal by Löwdin's method, and our own script averages over energy, so counts and shares are approximate.", "A shell's centre is the mean energy of the middle 80% of its filled states, over all its element's atoms, and its marks are the means around their 10% and 90% points. Its count includes its share of the bonds, so a formally empty shell has one too.", "Energies are from the Fermi level, and states are counted down to −12 eV, or −17 for Sb 5s and Sb 5p. A shell may have gaps between its marks, so its centre is a mean and needn't be a level. Weight in a distant band can pull a mark far out, and the centre too.", "Densities of states are of both spins, and are converged to about 5%, except beside narrow peaks and in dips. Those at the Fermi level are averaged over about 0.1 eV, so beside a steep edge they take in its tail.", "The rest of the states lies in shells that aren't named, such as most elements' outer s, or in no orbital, as between the atoms. Most metals' empty p shells aren't projected on, so their neighbours' counts and shares take in part of that weight.", "The empty d shell of Ca is projected on for the shares, and not for the counts.", "The d shell of Ca is wide enough to take in part of the neighbours' states, so its weight at the Fermi level can be too high.", "These states are calculated without spin–orbit coupling, which would split Sb 5p."], "caution": "The crystal's structure or ground state is in some doubt; see the notes after the results.", "values": {"filled_shells": {"Pd 4d": {"electrons_per_atom": 9.5, "centre_eV": -2.85, "lower_mark_eV": -4.2, "upper_mark_eV": -1.5}, "Sb 5s": {"electrons_per_atom": 1.7, "centre_eV": -9.68, "lower_mark_eV": -10.3, "upper_mark_eV": -5.5}, "Sb 5p": {"electrons_per_atom": 4.1, "centre_eV": -2.83, "lower_mark_eV": -4.7, "upper_mark_eV": -0.6}}, "states_at_the_fermi_level_per_eV_per_atom": 0.34, "mean_states_per_eV_per_atom_in_ranges_from_the_fermi_level": {"−1.5 to 0 eV": 0.59, "−0.3 to 0 eV": 0.36, "0 to 0.3 eV": 0.32, "0 to 1.5 eV": 0.31}, "shares_at_the_fermi_level_percent": {"Sb 5p": 50, "Pd 4d": 22, "Ca 3d": 20, "Sb 5s": 2, "the rest": 6}, "states_at_the_fermi_level_per_eV_per_atom_of_its_element": {"Ca 3d": 0.2, "Pd 4d": 0.23, "Sb 5s": 0.017, "Sb 5p": 0.51}}, "structure": {"cell": {"a": 4.6, "c": 3.827}, "sites": [["Ca", "1a", 0, 0, 0], ["Pd", "1d", "1/3", "2/3", 0.5], ["Sb", "1f", "2/3", "1/3", 0.5]], "relaxed_in": "r²SCAN", "starting_structure": "a calculated one from the Alexandria database"}, "ground_state": {"method": "r²SCAN", "program": "our DFT code", "energy_above_hull_meV_per_atom": 43, "magnetic_order": "none"}, "notes_on_the_results": {"notes": ["Within 1.5 eV of the Fermi level the density of states, per eV and atom and averaged over about 0.1 eV, is highest (1.03) at −1.30 eV. Within 1.5 eV of the Fermi level it is lowest (0.24) at the upper end of that range.", "The remaining notes are on the crystal's structure and ground state.", "The crystal lies 43 meV per atom above another structure of this formula, one from the Materials Project in space group Pnma."]}, "run_times": {"this_property": ["Our DFT code, r²SCAN single point with density of states, 2 runs (3 atoms, 9×9×9 k-mesh, 17×17×17 k-mesh for the density of states): 36 s each on 4 vCPUs (Intel Xeon).", "Of these, the runs added for the analysis of the shells (methods run: r²SCAN) used 2.4 vCPU-minutes.", "Of these, the runs added for the analysis of the Fermi level (methods run: r²SCAN) used 2.4 vCPU-minutes.", "A calculation may also rest on runs that weren't added for it."]}}